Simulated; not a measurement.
{"formula": "Bi2Ga4O9", "space_group": "Pbam", "property": "vacancy", "of": {"defect": "Bi vacancy", "charge": 0}, "method": {"name": "r²SCAN supercell, relaxed in a fixed cell", "program": "dft", "known_error": "In 25 pure metals the vacancy's energy was 0.3 eV from the measured one on average and up to 1.1 eV off, and five vacancies other than O's in compounds with a gap were 0.2 to 1.1 eV too low; no alloy or metallic compound was checked, and of magnetic compounds only two oxides, whose O vacancies were 0.3 and 0.9 eV too high."}, "notes": ["It is in a supercell of 120 atoms that repeats every 11.8 Å.", "In the compound the chemical potential of Bi is at most its element's, and wherever it is lower, the vacancy costs less by as much.", "Only the neutral defect was calculated, though in a crystal with a gap a charged one may cost less.", "The values leave out spin–orbit coupling.", "The remaining notes are on the crystal's structure and ground state.", "With spin–orbit coupling a gap in r²SCAN is usually too narrow, so it needn't be nearer the real one than the gap without."], "caution": "Some of these results are doubtful; see the notes after them.", "values": {"formation_energy_with_its_atom_put_in_its_element_eV": 6.61, "the_same_with_no_atom_moved_eV": 8.84, "element_as": "rhombohedral Bi (space group R-3m)", "change_of_net_moment_muB": 1.0}, "structure": {"cell": {"a": 7.965, "b": 8.311, "c": 5.906}, "sites": [["Bi", "4g", 0.1748, 0.3297, 0], ["Ga", "4e", 0, 0, 0.2582], ["Ga", "4h", 0.1493, 0.6632, 0.5], ["O", "2d", 0, 0.5, 0.5], ["O", "4g", 0.1473, 0.0685, 0], ["O", "4h", 0.1321, 0.0926, 0.5], ["O", "8i", 0.1301, 0.7929, 0.2433]], "relaxed_in": "r²SCAN", "starting_structure": "a measured one from the Crystallography Open Database"}, "ground_state": {"method": "r²SCAN", "program": "dft", "energy_above_hull_meV_per_atom": 0, "magnetic_order": "none"}, "notes_on_the_results": {"notes": ["Relaxing moves the nearest atoms: 4 O by between 0.48 Å inwards and 0.56 Å outwards. That counts only the distance from the site, and the whole move is up to 1.05 Å. The distances that shorten by 0.4 Å or more, to under 3.6 Å, are 1 O–O from 2.95 to 1.33 Å, 1 Bi–O from 3.00 to 2.39 Å, 1 Bi–O from 3.56 to 2.94 Å, 5 Bi–O from 3.56 to 3.14 Å, 1 Ga–O from 3.46 to 2.78 Å, 1 Bi–O from 4.12 to 3.44 Å and 2 more, which may include new bonds.", "The crystal's gap in r²SCAN is 3.43 eV, and the vacancy leaves 1.0 electrons in it, about 0.3 eV above the valence band, and 1.0 empty states in it, about 1.4 eV above the valence band. Further filled levels lie up to about 0.3 eV above the valence band.", "Many real oxides, nitrides and halides trap a hole on one or two anions beside a cation's vacancy, and a functional without exact exchange tends to spread it. So such a vacancy's empty levels may lie much deeper in the gap, and nothing here shows that it is a shallow acceptor.", "The vacancy is set against the supercell relaxed without it, which lies 0.02 eV under the undistorted crystal. A learned potential (PET-OMat) finds the crystal itself ready to distort, as DFT does, so DFT started from the undistorted crystal. There was no general search for other minima, and one may be lower. Three further starting structures for DFT had a new bond between two of the vacancy's anions. One of those gave the lowest form. Its lead over the other forms may include the crystal's own gain. Also relaxed: the same site from the undistorted crystal, 0.56 eV higher (its largest move is O's 1.79 Å and its shortest new contact is Bi–O at 2.08 Å); the same site from a starting structure with bonded anions, 1.07 eV higher (its largest move is O's 2.08 Å, its shortest new contact is O–O at 1.33 Å and its highest filled level lies about 0.3 eV above the valence band); the same site from a starting structure with bonded anions, 1.63 eV higher (its largest move is O's 0.78 Å, its shortest new contact is O–O at 1.32 Å and its highest filled level lies about 0.7 eV above the valence band).", "The remaining notes are on the crystal's structure and ground state.", "The ground state's band edges weren't searched for again with spin–orbit coupling, so its gap with that may be too wide.", "Without spin–orbit coupling, a wide gap in r²SCAN of an oxide of Bi is typically within about 10% of the measured edge of absorption."]}, "run_times": {"this_property": ["The learned potential PET-OMat, relaxations of a supercell with a vacancy (119 atoms, 1 defect position): 91 s on 16 vCPUs (AMD EPYC).", "r²SCAN relaxation in a fixed cell, 9 runs (4 k-points): from 99 s (119 atoms, 12 steps) to 5.0 min (119 atoms, spin-polarised, 17 steps) on 16 vCPUs, summing to 21 min.", "r²SCAN single point, 11 runs: from 49 s (119 atoms, 4 k-points, spin-polarised) to 3.3 min (119 atoms, 16 k-points, spin-polarised) on 16 vCPUs (AMD EPYC), summing to 16 min.", "r²SCAN single point (30 atoms, 64 k-points): 26 s on 4 vCPUs (AMD EPYC).", "Together these used 10 vCPU-hours.", "Its runs, timed or not, include those on the perfect crystal, but not any shared ones behind its element's energy."]}}